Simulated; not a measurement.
{"series": "ZrO2 with n Ge on cation sites and 1 uncompensated anion vacancy, in a cell of 32 formula units, stress-free", "what_changes": "the number n", "about": "These values are gathered from the members' own records, and the series may have further members that aren't given here. A pair of members is compared in the methods that have both. The methods disagree on it if two put it in opposite orders, each by more than any stated margin, and it's otherwise too close to tell if one is within that margin. Signs are counted likewise. A percentage is null where the mean size is within the margin. Agreement between methods doesn't show that they're right.", "quantities": [{"quantity": "the monoclinic (P2₁/c) phase's energy over the polar phase's, in meV per formula unit", "methods_and_checks": ["DFT, from structures that the learned potential PET-MAD proposed. Each semilocal functional has its own relaxations, and any other method is a single point on those of r²SCAN+rVV10. The nearest checks against measurements follow, for r²SCAN+rVV10. The tetragonal phase's energy over the monoclinic's at 0 K, against the heats of that change in hot HfO2 and ZrO2: 28% too high on 2 values (mark 30%); the change is 98% off. This missed our marks. Whether the dopants with which one lab found a high remanent polarisation (Y, La, Sr, Ba, Nd, Sm and Er) favour polar over monoclinic HfO2, at 6.25%, more than those with a low one (Al, Ga, In, Mg, Co and Ni): 42 of 42 pairs go the right way. This met our marks. The order within either group wasn't tested. Which way HfO2's phases move with more Y, Sr, Ba, Mg or Ce, against experiment: 5 of 6 go the right way. This met our marks. The wrong one is Mg's."], "members": [{"member": "n = 0 (Zr32O63)", "r²SCAN+rVV10": -28.4, "r²SCAN": -44.3, "PBEsol": -46.5, "LDA": -33.3, "HSE06": -55.9}, {"member": "n = 1 (Zr31GeO63)", "r²SCAN+rVV10": -23.3, "r²SCAN": -39.2, "PBEsol": -41.4, "LDA": -28.6, "HSE06": -51.0}, {"member": "n = 2 (Zr30Ge2O63)", "r²SCAN+rVV10": -29.5, "r²SCAN": -44.3, "PBEsol": -47.2, "LDA": -35.5, "HSE06": -56.6}], "agreement": {"margin": 2.0, "all methods": {"on_each_member's_sign": {"agree": 3, "disagree": 0}, "on_each_pair's_order": {"agree": 2, "disagree": 0, "too_close_to_tell": 1}}, "r²SCAN against r²SCAN+rVV10": {"on_each_member's_sign": {"agree": 3, "disagree": 0}, "on_each_pair's_order": {"agree": 2, "disagree": 0, "too_close_to_tell": 1}, "mean_difference": -15.5, "mean_absolute_difference_as_percent_of_the_mean_size": 57.4, "mean_absolute_difference_in_changes_between_members_as_percent_of_their_mean_size": 17.7}, "PBEsol against r²SCAN+rVV10": {"on_each_member's_sign": {"agree": 3, "disagree": 0}, "on_each_pair's_order": {"agree": 2, "disagree": 0, "too_close_to_tell": 1}, "mean_difference": -18.0, "mean_absolute_difference_as_percent_of_the_mean_size": 66.4, "mean_absolute_difference_in_changes_between_members_as_percent_of_their_mean_size": 6.5}, "LDA against r²SCAN+rVV10": {"on_each_member's_sign": {"agree": 3, "disagree": 0}, "on_each_pair's_order": {"agree": 2, "disagree": 0, "too_close_to_tell": 1}, "mean_difference": -5.4, "mean_absolute_difference_as_percent_of_the_mean_size": 20.0, "mean_absolute_difference_in_changes_between_members_as_percent_of_their_mean_size": 17.7}, "HSE06 against r²SCAN+rVV10": {"on_each_member's_sign": {"agree": 3, "disagree": 0}, "on_each_pair's_order": {"agree": 2, "disagree": 0, "too_close_to_tell": 1}, "mean_difference": -27.4, "mean_absolute_difference_as_percent_of_the_mean_size": 101.4, "mean_absolute_difference_in_changes_between_members_as_percent_of_their_mean_size": 9.7}}}, {"quantity": "the tetragonal (P4₂/nmc) phase's energy over the polar phase's, in meV per formula unit", "methods_and_checks": ["DFT, from structures that the learned potential PET-MAD proposed. Each semilocal functional has its own relaxations, and any other method is a single point on those of r²SCAN+rVV10. The nearest checks against measurements follow, for r²SCAN+rVV10. The tetragonal phase's energy over the monoclinic's at 0 K, against the heats of that change in hot HfO2 and ZrO2: 28% too high on 2 values (mark 30%); the change is 98% off. This missed our marks. Whether the dopants with which one lab found a high remanent polarisation (Y, La, Sr, Ba, Nd, Sm and Er) favour polar over monoclinic HfO2, at 6.25%, more than those with a low one (Al, Ga, In, Mg, Co and Ni): 42 of 42 pairs go the right way. This met our marks. The order within either group wasn't tested. Which way HfO2's phases move with more Y, Sr, Ba, Mg or Ce, against experiment: 5 of 6 go the right way. This met our marks. The wrong one is Mg's."], "members": [{"member": "n = 0 (Zr32O63)", "r²SCAN+rVV10": 24.0, "r²SCAN": 27.7, "PBEsol": 24.2, "LDA": 8.1, "HSE06": 28.6}, {"member": "n = 1 (Zr31GeO63)", "r²SCAN+rVV10": 6.7, "r²SCAN": 11.9, "PBEsol": 9.5, "LDA": -7.8, "HSE06": 13.9}, {"member": "n = 2 (Zr30Ge2O63)", "r²SCAN+rVV10": -19.0, "r²SCAN": -13.9, "PBEsol": -13.6, "LDA": -29.6, "HSE06": -11.9}], "agreement": {"margin": 2.0, "all methods": {"on_each_member's_sign": {"agree": 2, "disagree": 1}, "on_each_pair's_order": {"agree": 3, "disagree": 0}}, "r²SCAN against r²SCAN+rVV10": {"on_each_member's_sign": {"agree": 3, "disagree": 0}, "on_each_pair's_order": {"agree": 3, "disagree": 0}, "mean_difference": 4.67, "mean_absolute_difference_as_percent_of_the_mean_size": 28.2, "mean_absolute_difference_in_changes_between_members_as_percent_of_their_mean_size": 3.5}, "PBEsol against r²SCAN+rVV10": {"on_each_member's_sign": {"agree": 3, "disagree": 0}, "on_each_pair's_order": {"agree": 3, "disagree": 0}, "mean_difference": 2.8, "mean_absolute_difference_as_percent_of_the_mean_size": 16.9, "mean_absolute_difference_in_changes_between_members_as_percent_of_their_mean_size": 12.1}, "LDA against r²SCAN+rVV10": {"on_each_member's_sign": {"agree": 2, "disagree": 1}, "on_each_pair's_order": {"agree": 3, "disagree": 0}, "mean_difference": -13.7, "mean_absolute_difference_as_percent_of_the_mean_size": 82.5, "mean_absolute_difference_in_changes_between_members_as_percent_of_their_mean_size": 12.3}, "HSE06 against r²SCAN+rVV10": {"on_each_member's_sign": {"agree": 3, "disagree": 0}, "on_each_pair's_order": {"agree": 3, "disagree": 0}, "mean_difference": 6.3, "mean_absolute_difference_as_percent_of_the_mean_size": 38.0, "mean_absolute_difference_in_changes_between_members_as_percent_of_their_mean_size": 6.0}}}, {"quantity": "the polar phase's gap, in eV", "methods_and_checks": ["DFT, from structures that the learned potential PET-MAD proposed. Each semilocal functional has its own relaxations, and any other method is a single point on those of r²SCAN+rVV10. The gap counts a defect's level. The nearest checks against measurements follow. The HSE06 gap, against a film of Hf0.5Zr0.5O2: 6% too high on 1 value (mark 10%). This met our marks."], "members": [{"member": "n = 0 (Zr32O63)", "r²SCAN+rVV10": 1.69, "r²SCAN": 1.67, "PBEsol": 1.35, "LDA": 1.33, "HSE06": 2.32}, {"member": "n = 1 (Zr31GeO63)", "r²SCAN+rVV10": 2.95, "r²SCAN": 3.0, "PBEsol": 2.56, "LDA": 2.49, "HSE06": 3.69}, {"member": "n = 2 (Zr30Ge2O63)", "r²SCAN+rVV10": 2.94, "r²SCAN": 2.99, "PBEsol": 2.49, "LDA": 2.42, "HSE06": 3.68}], "agreement": {"margin": 0.03, "all methods": {"on_each_member's_sign": {"agree": 3, "disagree": 0}, "on_each_pair's_order": {"agree": 2, "disagree": 0, "too_close_to_tell": 1}}, "r²SCAN against r²SCAN+rVV10": {"on_each_member's_sign": {"agree": 3, "disagree": 0}, "on_each_pair's_order": {"agree": 2, "disagree": 0, "too_close_to_tell": 1}, "mean_difference": 0.0267, "mean_absolute_difference_as_percent_of_the_mean_size": 1.6, "mean_absolute_difference_in_changes_between_members_as_percent_of_their_mean_size": 5.6}, "PBEsol against r²SCAN+rVV10": {"on_each_member's_sign": {"agree": 3, "disagree": 0}, "on_each_pair's_order": {"agree": 2, "disagree": 0, "too_close_to_tell": 1}, "mean_difference": -0.393, "mean_absolute_difference_as_percent_of_the_mean_size": 15.6, "mean_absolute_difference_in_changes_between_members_as_percent_of_their_mean_size": 8.7}, "LDA against r²SCAN+rVV10": {"on_each_member's_sign": {"agree": 3, "disagree": 0}, "on_each_pair's_order": {"agree": 2, "disagree": 0, "too_close_to_tell": 1}, "mean_difference": -0.447, "mean_absolute_difference_as_percent_of_the_mean_size": 17.7, "mean_absolute_difference_in_changes_between_members_as_percent_of_their_mean_size": 12.7}, "HSE06 against r²SCAN+rVV10": {"on_each_member's_sign": {"agree": 3, "disagree": 0}, "on_each_pair's_order": {"agree": 2, "disagree": 0, "too_close_to_tell": 1}, "mean_difference": 0.703, "mean_absolute_difference_as_percent_of_the_mean_size": 27.8, "mean_absolute_difference_in_changes_between_members_as_percent_of_their_mean_size": 8.7}}}, {"quantity": "the barrier to uniform reversal by the tetragonal structure, in meV per formula unit", "methods_and_checks": ["DFT, from structures that the learned potential PET-MAD proposed. Each semilocal functional has its own relaxations, and any other method is a single point on those of r²SCAN+rVV10. A barrier is its top over the starting state, so it leaves out the larger climb from any lower structure on the way. Barriers have no measured values. The nearest checks against measurements follow, for r²SCAN+rVV10. The steepest slope of a uniform reversal's energy against its polarisation, on the route where it's least, against the coercive fields along c of (111) HfO2 films with Ce, Y or Zr: 7.7 times as large on 5 values (mark 50%). This missed our marks. Films switch by nuclei and moving walls."], "members": [{"member": "n = 0 (Zr32O63)", "r²SCAN+rVV10": 41.3, "r²SCAN": 39.8, "PBEsol": 41.3, "LDA": 38.9, "HSE06": 39.5}, {"member": "n = 1 (Zr31GeO63)", "r²SCAN+rVV10": 33.6, "r²SCAN": 32.6, "PBEsol": 34.6, "LDA": 33.5, "HSE06": 32.4}, {"member": "n = 2 (Zr30Ge2O63)", "note": "Its own record lists a doubt. In LDA the band by the tetragonal structure settled on another way than in r²SCAN+rVV10, so its top (32.8 meV per formula unit) isn't counted as this route's barrier.", "r²SCAN+rVV10": 22.5, "r²SCAN": 21.3, "PBEsol": 25.4, "HSE06": 21.9}], "agreement": {"margin": 2.0, "all methods": {"on_each_member's_sign": {"agree": 3, "disagree": 0}, "on_each_pair's_order": {"agree": 3, "disagree": 0}}, "r²SCAN against r²SCAN+rVV10": {"on_each_member's_sign": {"agree": 3, "disagree": 0}, "on_each_pair's_order": {"agree": 3, "disagree": 0}, "mean_difference": -1.23, "mean_absolute_difference_as_percent_of_the_mean_size": 3.8, "mean_absolute_difference_in_changes_between_members_as_percent_of_their_mean_size": 2.7}, "PBEsol against r²SCAN+rVV10": {"on_each_member's_sign": {"agree": 3, "disagree": 0}, "on_each_pair's_order": {"agree": 3, "disagree": 0}, "mean_difference": 1.3, "mean_absolute_difference_as_percent_of_the_mean_size": 4.0, "mean_absolute_difference_in_changes_between_members_as_percent_of_their_mean_size": 15.4}, "HSE06 against r²SCAN+rVV10": {"on_each_member's_sign": {"agree": 3, "disagree": 0}, "on_each_pair's_order": {"agree": 3, "disagree": 0}, "mean_difference": -1.2, "mean_absolute_difference_as_percent_of_the_mean_size": 3.7, "mean_absolute_difference_in_changes_between_members_as_percent_of_their_mean_size": 6.4}, "LDA against r²SCAN+rVV10": {"on_each_member's_sign": {"agree": 2, "disagree": 0}, "on_each_pair's_order": {"agree": 1, "disagree": 0}, "mean_difference": -1.25, "mean_absolute_difference_as_percent_of_the_mean_size": 3.3, "mean_absolute_difference_in_changes_between_members_as_percent_of_their_mean_size": 29.9}}}, {"quantity": "the barrier to uniform reversal across the cation planes, in meV per formula unit", "methods_and_checks": ["DFT, from structures that the learned potential PET-MAD proposed. Each semilocal functional has its own relaxations, and any other method is a single point on those of r²SCAN+rVV10. A barrier is its top over the starting state, so it leaves out the larger climb from any lower structure on the way. Barriers have no measured values. The nearest checks against measurements follow, for r²SCAN+rVV10. The steepest slope of a uniform reversal's energy against its polarisation, on the route where it's least, against the coercive fields along c of (111) HfO2 films with Ce, Y or Zr: 7.7 times as large on 5 values (mark 50%). This missed our marks. Films switch by nuclei and moving walls."], "members": [{"member": "n = 0 (Zr32O63)", "r²SCAN+rVV10": 119.6, "r²SCAN": 134.3, "PBEsol": 124.1, "LDA": 116.8, "HSE06": 155.8}, {"member": "n = 1 (Zr31GeO63)", "r²SCAN+rVV10": 125.7, "r²SCAN": 137.8, "PBEsol": 129.2, "LDA": 125.3, "HSE06": 157.4}, {"member": "n = 2 (Zr30Ge2O63)", "r²SCAN+rVV10": 131.0, "r²SCAN": 143.6, "PBEsol": 132.0, "LDA": 127.4, "HSE06": 163.2}], "agreement": {"margin": 2.0, "all methods": {"on_each_member's_sign": {"agree": 3, "disagree": 0}, "on_each_pair's_order": {"agree": 2, "disagree": 0, "too_close_to_tell": 1}}, "r²SCAN against r²SCAN+rVV10": {"on_each_member's_sign": {"agree": 3, "disagree": 0}, "on_each_pair's_order": {"agree": 3, "disagree": 0}, "mean_difference": 13.1, "mean_absolute_difference_as_percent_of_the_mean_size": 10.5, "mean_absolute_difference_in_changes_between_members_as_percent_of_their_mean_size": 22.8}, "PBEsol against r²SCAN+rVV10": {"on_each_member's_sign": {"agree": 3, "disagree": 0}, "on_each_pair's_order": {"agree": 3, "disagree": 0}, "mean_difference": 3.0, "mean_absolute_difference_as_percent_of_the_mean_size": 2.4, "mean_absolute_difference_in_changes_between_members_as_percent_of_their_mean_size": 30.7}, "LDA against r²SCAN+rVV10": {"on_each_member's_sign": {"agree": 3, "disagree": 0}, "on_each_pair's_order": {"agree": 3, "disagree": 0}, "mean_difference": -2.27, "mean_absolute_difference_as_percent_of_the_mean_size": 1.8, "mean_absolute_difference_in_changes_between_members_as_percent_of_their_mean_size": 28.1}, "HSE06 against r²SCAN+rVV10": {"on_each_member's_sign": {"agree": 3, "disagree": 0}, "on_each_pair's_order": {"agree": 2, "disagree": 0, "too_close_to_tell": 1}, "mean_difference": 33.4, "mean_absolute_difference_as_percent_of_the_mean_size": 26.6, "mean_absolute_difference_in_changes_between_members_as_percent_of_their_mean_size": 39.5}}}, {"quantity": "the barrier on the lowest free path found, in meV per formula unit", "methods_and_checks": ["DFT, from structures that the learned potential PET-MAD proposed. Each semilocal functional has its own relaxations, and any other method is a single point on those of r²SCAN+rVV10. A barrier is its top over the starting state, so it leaves out the larger climb from any lower structure on the way. On a free path the rows of atoms needn't reverse in step, so its barrier depends on the cell's size. The main method is r²SCAN+rVV10. The other methods have only the saddle that is highest in the main one. Barriers have no measured values. The nearest checks against measurements follow, for r²SCAN+rVV10. The steepest slope of a uniform reversal's energy against its polarisation, on the route where it's least, against the coercive fields along c of (111) HfO2 films with Ce, Y or Zr: 7.7 times as large on 5 values (mark 50%). This missed our marks. Films switch by nuclei and moving walls."], "members": [{"member": "n = 0 (Zr32O63)", "r²SCAN+rVV10": 40.7, "r²SCAN": 39.2, "PBEsol": 40.0, "LDA": 36.3, "HSE06": 39.1}, {"member": "n = 1 (Zr31GeO63)", "r²SCAN+rVV10": 28.1, "r²SCAN": 27.4, "PBEsol": 27.1, "LDA": 27.1, "HSE06": 26.9}, {"member": "n = 2 (Zr30Ge2O63)", "note": "Its rows are in step at its top.", "r²SCAN+rVV10": 21.4, "r²SCAN": 19.9, "PBEsol": 23.5, "LDA": 22.9, "HSE06": 19.6}], "agreement": {"margin": 2.0, "all methods": {"on_each_member's_sign": {"agree": 3, "disagree": 0}, "on_each_pair's_order": {"agree": 3, "disagree": 0}}, "r²SCAN against r²SCAN+rVV10": {"on_each_member's_sign": {"agree": 3, "disagree": 0}, "on_each_pair's_order": {"agree": 3, "disagree": 0}, "mean_difference": -1.23, "mean_absolute_difference_as_percent_of_the_mean_size": 4.1, "mean_absolute_difference_in_changes_between_members_as_percent_of_their_mean_size": 4.1}, "PBEsol against r²SCAN+rVV10": {"on_each_member's_sign": {"agree": 3, "disagree": 0}, "on_each_pair's_order": {"agree": 3, "disagree": 0}, "mean_difference": 0.133, "mean_absolute_difference_as_percent_of_the_mean_size": 4.2, "mean_absolute_difference_in_changes_between_members_as_percent_of_their_mean_size": 16.1}, "LDA against r²SCAN+rVV10": {"on_each_member's_sign": {"agree": 3, "disagree": 0}, "on_each_pair's_order": {"agree": 3, "disagree": 0}, "mean_difference": -1.3, "mean_absolute_difference_as_percent_of_the_mean_size": 7.6, "mean_absolute_difference_in_changes_between_members_as_percent_of_their_mean_size": 30.6}, "HSE06 against r²SCAN+rVV10": {"on_each_member's_sign": {"agree": 3, "disagree": 0}, "on_each_pair's_order": {"agree": 3, "disagree": 0}, "mean_difference": -1.53, "mean_absolute_difference_as_percent_of_the_mean_size": 5.1, "mean_absolute_difference_in_changes_between_members_as_percent_of_their_mean_size": 3.1}}}, {"quantity": "the polarisation that reverses by the tetragonal structure, in μC/cm²", "methods_and_checks": ["DFT, from structures that the learned potential PET-MAD proposed. Each semilocal functional has its own relaxations, and any other method is a single point on those of r²SCAN+rVV10. The nearest checks against measurements follow, for r²SCAN+rVV10. The polarisation by the tetragonal route, against spontaneous ones inferred from Y-doped HfO2 films: 12% off on 3 values (mark 20%). This met our marks. That polarisation, against √3 times the remanent one of (111) HfO2 films with Ce, Y or Zr: 2.1 times as large on 5 values (mark 20%); the changes are 46% off; 2 of 2 go the right way. This missed our marks. A remanent value counts only the part of a film that is polar and switches."], "members": [{"member": "n = 0 (Zr32O63)", "r²SCAN+rVV10": 54.7, "r²SCAN": 52.4, "PBEsol": 55.4, "LDA": 57.6}, {"member": "n = 1 (Zr31GeO63)", "r²SCAN+rVV10": 47.3, "r²SCAN": 45.1, "PBEsol": 48.6, "LDA": 50.6}, {"member": "n = 2 (Zr30Ge2O63)", "r²SCAN+rVV10": 41.2, "r²SCAN": 38.7, "PBEsol": 43.6, "LDA": 45.7}], "agreement": {"margin": 0.3, "all methods": {"on_each_member's_sign": {"agree": 3, "disagree": 0}, "on_each_pair's_order": {"agree": 3, "disagree": 0}}, "r²SCAN against r²SCAN+rVV10": {"on_each_member's_sign": {"agree": 3, "disagree": 0}, "on_each_pair's_order": {"agree": 3, "disagree": 0}, "mean_difference": -2.33, "mean_absolute_difference_as_percent_of_the_mean_size": 4.9, "mean_absolute_difference_in_changes_between_members_as_percent_of_their_mean_size": 2.2}, "PBEsol against r²SCAN+rVV10": {"on_each_member's_sign": {"agree": 3, "disagree": 0}, "on_each_pair's_order": {"agree": 3, "disagree": 0}, "mean_difference": 1.47, "mean_absolute_difference_as_percent_of_the_mean_size": 3.1, "mean_absolute_difference_in_changes_between_members_as_percent_of_their_mean_size": 12.6}, "LDA against r²SCAN+rVV10": {"on_each_member's_sign": {"agree": 3, "disagree": 0}, "on_each_pair's_order": {"agree": 3, "disagree": 0}, "mean_difference": 3.57, "mean_absolute_difference_as_percent_of_the_mean_size": 7.5, "mean_absolute_difference_in_changes_between_members_as_percent_of_their_mean_size": 11.9}}}, {"quantity": "the polarisation that reverses across the cation planes, in μC/cm²", "methods_and_checks": ["DFT, from structures that the learned potential PET-MAD proposed. Each semilocal functional has its own relaxations, and any other method is a single point on those of r²SCAN+rVV10. The nearest checks against measurements follow, for r²SCAN+rVV10. The polarisation by the tetragonal route, against spontaneous ones inferred from Y-doped HfO2 films: 12% off on 3 values (mark 20%). This met our marks. That polarisation, against √3 times the remanent one of (111) HfO2 films with Ce, Y or Zr: 2.1 times as large on 5 values (mark 20%); the changes are 46% off; 2 of 2 go the right way. This missed our marks. A remanent value counts only the part of a film that is polar and switches."], "members": [{"member": "n = 0 (Zr32O63)", "r²SCAN+rVV10": 65.4, "r²SCAN": 67.1, "PBEsol": 65.3, "LDA": 64.9}, {"member": "n = 1 (Zr31GeO63)", "r²SCAN+rVV10": 68.4, "r²SCAN": 70.0, "PBEsol": 67.8, "LDA": 67.5}, {"member": "n = 2 (Zr30Ge2O63)", "r²SCAN+rVV10": 72.4, "r²SCAN": 74.0, "PBEsol": 71.5, "LDA": 71.3}], "agreement": {"margin": 0.3, "all methods": {"on_each_member's_sign": {"agree": 3, "disagree": 0}, "on_each_pair's_order": {"agree": 3, "disagree": 0}}, "r²SCAN against r²SCAN+rVV10": {"on_each_member's_sign": {"agree": 3, "disagree": 0}, "on_each_pair's_order": {"agree": 3, "disagree": 0}, "mean_difference": 1.63, "mean_absolute_difference_as_percent_of_the_mean_size": 2.4, "mean_absolute_difference_in_changes_between_members_as_percent_of_their_mean_size": 1.4}, "PBEsol against r²SCAN+rVV10": {"on_each_member's_sign": {"agree": 3, "disagree": 0}, "on_each_pair's_order": {"agree": 3, "disagree": 0}, "mean_difference": -0.533, "mean_absolute_difference_as_percent_of_the_mean_size": 0.8, "mean_absolute_difference_in_changes_between_members_as_percent_of_their_mean_size": 11.4}, "LDA against r²SCAN+rVV10": {"on_each_member's_sign": {"agree": 3, "disagree": 0}, "on_each_pair's_order": {"agree": 3, "disagree": 0}, "mean_difference": -0.833, "mean_absolute_difference_as_percent_of_the_mean_size": 1.2, "mean_absolute_difference_in_changes_between_members_as_percent_of_their_mean_size": 8.6}}}]}